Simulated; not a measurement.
{"formula": "SrNiZn2Ga", "space_group": "Imm2", "property": "plasma frequency and Fermi velocity", "method": {"name": "r²SCAN", "program": "The DFT code and BoltzTraP2 26.3.1", "known_error": "In our tests on 28 metals, its plasma frequencies missed the measured ones by 13% in the median and were mostly too high, most of all in the magnets Fe and FeSn, at 1.7 and 2.6 times the measured."}, "notes": ["BoltzTraP2 interpolated the bands from 320 irreducible k-points. The sums over the Fermi surface are at 300 K, without spin–orbit coupling. The plasma frequency is Drude's, unscreened. All electrons are taken to have one mean free path λ, which isn't calculated. Correlations that make electrons heavier are left out."], "structure": {"cell": {"a": 4.297, "b": 4.323, "c": 10.2}, "sites": [["Sr", "2a", 0, 0, 0], ["Ni", "2b", 0, 0.5, 0.2449], ["Zn", "2a", 0, 0, 0.3677], ["Zn", "2b", 0, 0.5, 0.7506], ["Ga", "2a", 0, 0, 0.6331]], "relaxed_in": "r²SCAN", "starting_structure": "a calculated one from the Alexandria database"}, "values": {"plasma_frequency_eV": 5.0, "rms_fermi_velocity_1e5_m_per_s": 6.47, "resistivity_times_mean_free_path_1e-16_ohm_m2": 13.1, "lowest_plasma_frequency_eV": 4.18, "highest_plasma_frequency_eV": 5.45, "resistivity_times_mean_free_path_along_best_axis_1e-16_ohm_m2": 11.2, "resistivity_times_mean_free_path_along_worst_axis_1e-16_ohm_m2": 20.2}, "ground_state": {"method": "r²SCAN", "program": "dft", "energy_above_hull_meV_per_atom": 104, "magnetic_order": "none"}, "notes_on_the_results": {"notes": ["The plasma frequency is 5.45 eV along a, 5.27 along b and 4.18 along c, with a root mean square of 5.00. On their own k-mesh, these sums have 0.43 states per eV and atom at the Fermi level.", "The resistivity times λ is 11.2 × 10⁻¹⁶ Ω m² along b, 11.2 along a and 20.2 along c, with a harmonic mean of 13.1."]}, "run_times": {"this_property": ["r²SCAN single point with band energies, 3 runs (5 atoms, 480 k-points): from 34 s (bands at 152 k-points) to 57 s (bands at 320 k-points) on 4 vCPUs (Intel Xeon), summing to 2.2 min.", "BoltzTraP2, band interpolation and Boltzmann transport, 2 runs (5 atoms, 4 bands): 8 s (152 irreducible k-points) and 8 s (320 irreducible k-points) on 4 vCPUs (AMD EPYC).", "Together these used 9.7 vCPU-minutes."]}}